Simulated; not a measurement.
{"formula": "CoNiRh", "space_group": "Imm2", "property": "orbital make-up of the electronic states", "method": {"name": "r²SCAN, with Löwdin's projections of the states", "program": "our DFT code", "known_error": "In our tests on 61 crystals, our DFT code and VASP agreed within 0.05 eV on a centre and 1 point on a share nine times in ten, but another choice of orbitals often changes a share by 10 to 60% of itself, and typically moves a centre by 0.1 eV, or by 0.3 for an early metal's d and 0.7 for a metal's p."}, "notes": ["Our DFT code projects the states on free atoms' orbitals, made orthogonal by Löwdin's method, and our own script averages over energy, so counts and shares are approximate.", "A shell's centre is the mean energy of the middle 80% of its filled states, over all its element's atoms, and its marks are the means around their 10% and 90% points. Its count includes its share of the bonds, so a formally empty shell has one too.", "Energies are from the Fermi level, and states are counted down to −12 eV. A shell may have gaps between its marks, so its centre is a mean and needn't be a level. Weight in a distant band can pull a mark far out, and the centre too.", "Densities of states are of both spins, and are converged to about 5%, except beside narrow peaks and in dips. Those at the Fermi level are averaged over about 0.1 eV, so beside a steep edge they take in its tail.", "The rest of the states lies in shells that aren't named, such as most elements' outer s, or in no orbital, as between the atoms. Most metals' empty p shells aren't projected on, so their neighbours' counts and shares take in part of that weight.", "The remaining notes are on the crystal's structure and ground state.", "r²SCAN puts the magnetic metals Cr, Fe and Co too low in energy beside many of their compounds, so one that has been made can seem unstable, most of all where that element is among its competing phases.", "r²SCAN can give a metal moments that are too large, or that the real one lacks, and can choose the wrong order."], "caution": "The crystal's structure or ground state is in some doubt; see the notes after the results.", "values": {"filled_shells": {"Co 3d": {"electrons_per_atom": 7.6, "centre_eV": -2.93, "lower_mark_eV": -5.0, "upper_mark_eV": -0.8}, "Ni 3d": {"electrons_per_atom": 8.8, "centre_eV": -2.2, "lower_mark_eV": -4.3, "upper_mark_eV": -0.7}, "Rh 4d": {"electrons_per_atom": 8.4, "centre_eV": -3.1, "lower_mark_eV": -5.4, "upper_mark_eV": -0.7}}, "states_at_the_fermi_level_per_eV_per_atom": 0.97, "mean_states_per_eV_per_atom_in_ranges_from_the_fermi_level": {"−1.5 to 0 eV": 1.51, "−0.3 to 0 eV": 0.99, "0 to 0.3 eV": 0.93, "0 to 1.5 eV": 0.97}, "shares_at_the_fermi_level_percent": {"Ni 3d": 36, "Co 3d": 33, "Rh 4d": 23, "the rest": 8}, "states_at_the_fermi_level_per_eV_per_atom_of_its_element": {"Co 3d": 0.97, "Ni 3d": 1.03, "Rh 4d": 0.66}}, "structure": {"cell": {"a": 2.593, "b": 3.588, "c": 7.706}, "sites": [["Co", "2a", 0, 0, 0], ["Ni", "2a", 0, 0, 0.3386], ["Rh", "2a", 0, 0, 0.6687]], "relaxed_in": "r²SCAN", "starting_structure": "a calculated one from the Alexandria database"}, "ground_state": {"method": "r²SCAN", "program": "our DFT code", "energy_above_hull_meV_per_atom": 41, "magnetic_order": "ferromagnetic"}, "notes_on_the_results": {"notes": ["Within 1.5 eV of the Fermi level the density of states, per eV and atom and averaged over about 0.1 eV, is highest (1.90) at −1.00 eV. Within 1.5 eV of the Fermi level it is lowest (0.36) at the upper end of that range.", "The remaining notes are on the crystal's structure and ground state.", "The ground state leaves out spin–orbit coupling, which is strong on Rh, and can change or remove the moments, and with them the order and any gap."]}, "run_times": {"this_property": ["Our DFT code, r²SCAN single point with density of states (3 atoms, 14×14×14 k-mesh, 27×27×27 k-mesh for the density of states, spin-polarised): 66 s on 16 vCPUs (AMD EPYC)."]}}